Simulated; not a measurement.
{"formula": "LiCoInF6", "space_group": "P4_2nm", "property": "altermagnetism and spin splitting", "method": {"name": "r²SCAN+U (U = 2.3 eV on Co)", "program": "dft", "known_error": "Its classing of a given order agreed with a second analysis for all 137 antiferromagnets in our tests, so it is as sure as the calculated order and structure."}, "notes": ["These values belong to the calculated collinear order, which may well not be the real one, and another order would have others.", "In the calculated order, spins are opposed in half of the Co–Co pairs at 4.76 Å and in half at 5.83 Å. The real crystal's pattern can be another.", "The remaining notes are on the crystal's structure and ground state.", "In our tests on five chlorides and bromides, the gap in r²SCAN with a U was up to 1.5 eV too narrow. We have tested no fluoride, whose gap may be several eV too narrow.", "r²SCAN+U can choose the wrong magnetic order, or give one to a crystal that really has none."], "caution": "The crystal's structure or ground state is in some doubt; see the notes after the results.", "values": {"is_altermagnet": false, "largest_spin_moment_within_a_sphere_μB": 2.65, "best_other_order_less_best_altermagnet_meV_per_magnetic_atom": -0.5}, "structure": {"cell": {"a": 4.759, "c": 9.519}, "sites": [["Li", "2a", 0, 0, 0], ["Co", "2a", 0, 0, 0.331], ["In", "2a", 0, 0, 0.6648], ["F", "4c", 0.1915, 0.1915, 0.1639], ["F", "4c", 0.1982, 0.1982, 0.4961], ["F", "4c", 0.1993, 0.1993, 0.8325]], "relaxed_in": "r²SCAN+U (U = 2.3 eV on Co)", "starting_structure": "a calculated one from the Alexandria database"}, "ground_state": {"method": "r²SCAN+U", "program": "dft", "energy_above_hull_meV_per_atom": 7, "magnetic_order": "antiferromagnetic", "kind_of_order_is_decided_in_this_method": false}, "notes_on_the_results": {"notes": ["It isn't an altermagnet, since a translation takes one spin's atoms to the other's, which makes the two spins' bands the same at every k-point. Of the orders that were searched, the best altermagnet lies 0.5 meV per Co higher.", "The remaining notes are on the crystal's structure and ground state.", "The magnetic order is undecided, since the lowest states are too close to rank with confidence.", "The gap depends on the order: in r²SCAN+U and on the same k-points, another state, with a net moment of 3.0 μB per formula unit, has a gap that is 0.10 eV narrower."]}}